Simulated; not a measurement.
{"formula": "CaMg2Au4Zn", "space_group": "R-3m", "property": "optical response and colour of a metal", "method": {"name": "r²SCAN", "program": "dft", "known_error": "In our tests on 21 metals, its reflectance near 633 nm missed the measured one by 4 percentage points in the median, but by 19 to 28 in copper, TiN and AuAl₂, and in an earlier test by 38 in VN."}, "notes": ["The spectrum is that of independent particles, without local fields or spin–orbit coupling. The free electrons' damping isn't calculated, but taken as 0.1 eV. The transitions between bands are smeared by 0.1 eV, and their lifetimes, which would smooth peaks and dips, are left out.", "A reflectance is a flat surface's at normal incidence, and the colour is that of its mirror reflection in daylight. They and ε are means over polarisations. The film is free-standing and has that mean ε, and the sunlight is AM1.5G. The sphere is far smaller than the wavelength, and a value for a range is a mean over photon energy. The dip is the lowest clear local minimum from 390 to 750 nm, and its place is only rough.", "r²SCAN puts the filled d bands of Au too high, so any transitions from them begin too low, in a true metal by some tenths of an eV.", "The lowest plasmon is taken as the first energy at which ε₁ rises through zero with an ε₂ under 2, or under 5 if that zero is sharp."], "structure": {"cell": {"a": 4.567, "c": 25.562}, "sites": [["Ca", "3a", 0, 0, 0], ["Mg", "6c", 0, 0, 0.24], ["Au", "6c", 0, 0, 0.1299], ["Au", "6c", 0, 0, 0.3977], ["Zn", "3b", 0, 0, 0.5]], "relaxed_in": "r²SCAN", "starting_structure": "a calculated one from the Alexandria database"}, "values": {"unscreened_plasma_energy_of_free_electrons_eV": 5.71, "least_unscreened_plasma_energy_over_polarisations_eV": 4.73, "polarisation_of_plasmon_and_onset": "across c", "lowest_plasmon_eV": null, "interband_onset_eV": null, "reflectance_percent": {"450 nm": 69, "550 nm": 66, "633 nm": 69, "650 nm": 71}, "permittivity_at_633_nm": {"ε1": -12, "ε2": 17}, "dip_in_reflectance": {"wavelength_nm": 540, "reflectance_percent": 66}, "interband_ε2": {"0.5 eV": 64, "0.75 eV": 48, "1 eV": 45, "1.25 eV": 42, "1.5 eV": 29, "2 eV": 16, "3 eV": 7.9, "5 eV": 3.2}, "plasmonic_quality_−ε1/ε2_at_633_nm": 0.74, "colour_CIELAB": {"L*": 85, "a*": 2, "b*": -2, "C*": 3}, "sunlight_absorbed_by_an_opaque_piece_percent": 26, "daylight_through_a_10_nm_film_percent": 24, "width_of_hyperbolic_range_eV": 0.0, "absorption_of_a_small_sphere_in_water_um2_per_um3": {"400 to 700 nm": 15, "700 to 1350 nm": 3.0}, "mean_interband_ε2_from_800_to_2500_nm": 45}, "ground_state": {"method": "r²SCAN", "program": "dft", "energy_above_hull_meV_per_atom": 71, "magnetic_order": "none"}, "notes_on_the_results": {"notes": ["The free electrons' plasma energy is 5.71 eV (6.1 across c and 4.7 along c). The plasmon is given for light polarised across c, where the crystal conducts best. That polarisation's ε₁ first rises through zero at 7.59 eV, but with an ε₂ of 2.3 that is too damped to count as a plasmon. With such a loss a zero counts only if its width is under a fifth of its energy, and this one's width is 4.68 eV. That polarisation has no plasmon up to 22 eV.", "Up to 8 eV, the mean ε₂ of the transitions between bands has a local peak of 4.2 at 5.6 eV. For light polarised across c, the ε₂ of the transitions between bands is already over 1 at 0.3 eV, the lowest energy that is looked at, so no onset is given.", "Between 0.5 and 5 eV, a small sphere of it in water absorbs with its most prominent peak at 4.09 eV, where its cross-section for each volume is 167 μm² per μm³ and ε is −2.9 + 2.1i for the polarisation that absorbs most. The sphere's plasmon needs ε₁ near −3.5 and a small ε₂.", "From 5.08 eV to 5.53 eV, ε₁ is negative for one polarisation and positive for another, and that is the widest of several such stretches. But to count as hyperbolic it has to be larger in size than ε₂ in both, and no such range is 0.05 eV wide. Within that stretch it comes nearest at 5.24 eV, where ε is −0.48 + 3.4i across c and 0.47 + 3.2i along c."]}, "run_times": {"this_property": ["r²SCAN single point with independent-particle optics (8 atoms, 400 k-points, 111 bands, k·p interpolation between the k-points): 89 s on 4 vCPUs (Intel Xeon)."]}}